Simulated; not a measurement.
{"formula": "CsCdUTe3", "space_group": "Cmcm", "property": "magnetic ground state among collinear orders", "method": {"name": "r²SCAN+rVV10", "program": "dft", "known_error": "On compounds of Ce, Yb and the actinides in our tests, it told rightly whether a magnet has a net moment or is an antiferromagnet in 29 of 41, and gave moments to 30 of 43 that have no magnetic order. Its competing phases and elements may have used any of our builds. Put on one zero, their energies agreed within 0.13 meV per atom in nine of ten, but about one magnetic run in fifty ended in another state."}, "notes": ["The moments are spins alone, and a site's is that within a sphere whose radius is about 0.4 of its atom's shortest bond.", "The values with spin–orbit coupling rest on a further run, with no atom moved and the spins started along c. All the others leave it out. A small change in an actinide's spin doesn't show that the coupling matters little.", "A partly filled 5f shell has several states in r²SCAN, and a calculation can end in one that is up to 0.1 eV per atom above the lowest, with another gap and another ranking of the magnetic orders.", "The moments on uranium are the spins alone, without the orbital moment, which opposes the spin and is usually as large or larger. The real moments on uranium, and their order, may be quite different, or they may vanish.", "With moments on an open 5f shell, the gap in r²SCAN+rVV10 was typically one to two thirds of HSE06's in our tests, both without spin–orbit coupling, which may narrow them.", "With spin–orbit coupling a gap in r²SCAN+rVV10 is usually too narrow, so it needn't be nearer the real one than the gap without."], "caution": "Some of these results are doubtful; see the notes after them.", "values": {"magnetic_order": "ferromagnetic", "kind_of_order_is_decided_in_this_method": false, "net_moment_μB_per_formula_unit": 3.0, "magnetisation_T": 0.15, "site_moments_μB": {"U": 2.84}, "with_spin_orbit": {"sizes_of_spin_moments_μB": {"U": 2.72}, "net_spin_moment_μB_per_formula_unit": 2.89}, "without_it_on_the_same_k_points": {"sizes_of_spin_moments_μB": {"U": 2.84}, "net_spin_moment_μB_per_formula_unit": 3.0}, "list_of_orders": [{"order": "spins opposed in none of the U–U pairs at 4.60 Å, none at 6.02 Å and all at 8.64 Å", "energy_meV_per_magnetic_atom": 0.0}, {"order": "parallel spins", "energy_meV_per_magnetic_atom": 0}, {"order": "spins opposed in none of the U–U pairs at 4.60 Å, half at 6.02 Å and none at 8.64 Å", "energy_meV_per_magnetic_atom": 2.4}, {"order": "spins opposed in none of the U–U pairs at 4.60 Å, half at 6.02 Å and all at 8.64 Å", "energy_meV_per_magnetic_atom": 2.4}, {"order": "spins opposed in none of the U–U pairs at 4.60 Å, all at 6.02 Å and all at 8.64 Å", "energy_meV_per_magnetic_atom": 4.9}]}, "structure": {"cell": {"a": 4.597, "b": 16.661, "c": 12.045}, "sites": [["Cs", "4c", 0, 0.2533, 0.25], ["Cd", "4c", 0, 0.5407, 0.25], ["U", "4a", 0, 0, 0], ["Te", "4c", 0, 0.9357, 0.25], ["Te", "8f", 0, 0.3717, 0.5515]], "relaxed_in": "r²SCAN+rVV10", "starting_structure": "a calculated one from the Alexandria database"}, "ground_state": {"method": "r²SCAN+rVV10", "program": "dft", "energy_above_hull_meV_per_atom": 0}, "notes_on_the_results": {"notes": ["By their coarse meshes of k-points, the list's energies can be several meV off.", "The magnetic order is undecided, since the lowest states are too close to rank with confidence. One of them has opposed spins and no net moment, and the values are for another. The pairs that Te bridges at over 140° are U–Te–U at 6.02 Å (141°).", "This is the lowest state found from 11 collinear starts. The list's distances and energies, per U, are from rougher runs with fewer k-points, on the structure relaxed from parallel spins. With the full k-points, and relaxed only where that promised a gain, the best other state lies within 0.1 meV per U of it. In the rougher runs, an opposed order at +3.9 meV per U has a gap in r²SCAN+rVV10 that is 0.24 eV wider than parallel spins'. The list leaves out further states, from +3.9 up."]}}